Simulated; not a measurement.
{"title": "Later ligand exchange, on amorphous Ta₂O₅ with 4.7 OH per nm²: first Ti(NMe₂)₄ binds at O–H and loses NMe₂ as HNMe₂; and in this step the grafted group loses NMe₂ as HNMe₂ to another O–H", "sort": "later ligand exchange", "process": "Steps of this sort occur in a precursor's half-cycle of atomic layer deposition. These molecules and this surface are one of many combinations that were calculated for comparison, and need not be a working process.", "equation": "O–H* + O–Ti(NMe₂)₃* → (O)₂Ti(NMe₂)₂* + HNMe₂", "notation": "A star marks what is bound to the surface. The atoms before a grafted atom count the surface's hydrogens that its ligands have taken, and it may be bonded to more. NMe₂ is dimethylamido.", "surface": "amorphous Ta₂O₅ with 4.7 OH per nm², carrying the product of O–H* + Ti(NMe₂)₄ → O–Ti(NMe₂)₃* + HNMe₂. Its Ti atom is bonded to two O and one OH of the face's own", "molecules": ["Ti(NMe₂)₄, tetrakis(dimethylamido)titanium (TDMAT)", "HNMe₂, dimethylamine"], "series": [{"series": "on several surfaces: first Ti(NMe₂)₄ binds at X–H and loses NMe₂ as HNMe₂; and in this step the grafted group loses NMe₂ as HNMe₂ to another X–H", "what_changes": "the surface", "here": "amorphous Ta₂O₅ with 4.7 OH per nm²"}, {"series": "on amorphous Ta₂O₅ with 4.7 OH per nm²: first M(NMe₂)₄ binds at O–H and loses NMe₂ as HNMe₂; and in this step the grafted group loses NMe₂ as HNMe₂ to another O–H", "what_changes": "the central atom M", "here": "Ti"}, {"series": "on amorphous Ta₂O₅ with 4.7 OH per nm²: first TiL₄ binds at O–H and loses L as HL; and in this step the grafted group loses L as HL to another O–H", "what_changes": "the ligand L", "here": "NMe₂"}, {"series": "on amorphous Ta₂O₅ with 4.7 OH per nm²: Ti(NMe₂)₄ loses one NMe₂ after another, the first as it arrives from the gas", "what_changes": "the number of ligands already lost", "here": 1}], "method": {"slab": "The slab was cut from a glass that the learned potential PET-MAD-S 1.6 quenched from the melt, and that r²SCAN+rVV10 relaxed to zero stress. Its lower part is held, and carries three split water molecules. That potential placed the water, and annealed the slab, and r²SCAN+rVV10 then chose among several forms. This is one patch of 1.3 nm² of one glass, whose sites differ from each other and from other patches'. For this record DFT relaxed all but the 49 held atoms of the slab's 129 (Ta₂₄TiC₆H₂₉N₃O₆₆), in a periodic cell of 11.13 by 11.42 Å at 92° (1.27 nm²) that is 30 Å high.", "dft": "Plane-wave PAW DFT in our DFT code, with a cutoff of 540 eV (around which the plane waves fade out), the Γ point alone, Gaussian smearing of 0.01 eV and a dipole correction. Each gas is one molecule in a box, at the same cutoff. Structures were converged on r²SCAN+rVV10's own forces, to 0.03 eV/Å unless a doubt says otherwise, by our optimiser, in which a learned potential only chooses the next point. Each energy is then a single point with a search for lower electronic states, magnetic ones included. The values in HSE06-D3(BJ), rev-vdW-DF2, RPBE and ωB97M-V are such single points on r²SCAN+rVV10's structures, and not those methods' own minima or saddles. RPBE has no dispersion term, so can put a state that dispersion binds, as it does a large adsorbed molecule, far too high.", "search": "Paths were searched with the potential PET-MAD (PET-MAD-S 1.6, learned from r²SCAN without spin), with D3(BJ) added. From 42 choices of reacting atoms it relaxed 223 poses with the bonds half made, tried to climb from 33 of them to saddles, and drove the bonds from 20 other starts, and found 47 paths, repeats included. The choices were of these sorts: at an OH bonded to one Ta and one Ti, with that group's own hydrogen; at an OH bonded to one Ta, with that group's own hydrogen; at an OH bonded to two Ta, with that group's own hydrogen; at an OH bonded to one Ta and one Ti, with the proton of a neighbour, an OH bonded to one Ta; at an OH bonded to two Ta, with the proton of a neighbour, an OH bonded to one Ta; at an OH bonded to one Ta, with the proton of a neighbour, an OH bonded to two Ta; at an O atom bonded to two Ta, with the proton of a neighbour, an OH bonded to two Ta; with the proton of an OH bonded to one Ta, the Ti keeping the bonds that it has; and 1 more. A second learned potential made 192 further searches for saddles. The path that is given began as the second potential's proposal. 7 of the lowest paths were then tried in DFT. The record gives one that runs downhill from the gas if there is one, and otherwise the lowest, preferring those without side reactions. A lower path, or another reaction altogether, may exist.", "zero_point_terms": "They are harmonic, from the vibrations of 19 atoms at and around the reacting bonds, with all the others held. Each is for r²SCAN+rVV10's own states, and needn't suit a method whose value is between others.", "warnings": "The optimiser's points go through the program's interface for dynamics, which can warn of a trajectory's energy whenever the search jumps to an unrelated structure. A real change of electronic state at a given structure shows against its single point, and is then listed as a doubt."}, "known_errors": ["This sort of step missed our check against measurements. Against 4 measured apparent activation energies, of silanes with silica's OH and of water with Al–CH₃, with zero-point terms added, r²SCAN+rVV10 was off by 0.27 eV on average (31% of their mean size), and too low in 2. On the same structures the error was 0.26 eV (30%) in HSE06-D3(BJ), 0.28 eV (33%) in rev-vdW-DF2, 0.48 eV (56%) in RPBE. Of 5 differences over 0.3 eV between those cases, r²SCAN+rVV10 had the right sign in 3, and was off by 0.45 eV (55%) on average. One reference was measured in supercritical CO₂, and one is our slope through two measured rates. No barrier of a metal precursor, or on a nitride, was checked. As a rough test of energies, one molecule's ligand exchanges in r²SCAN+rVV10 released this share of a whole cycle's measured heat, which includes the film's condensation: 72% for Al₂O₃.", "In 97 random steps of this kind, searched with one potential, a second search with twice the tries found a path more than 0.1 eV lower, or one with no barrier, in 16, where barriers averaged 0.9 eV. Three slower ones hadn't ended, and neither search can find a mechanism that wasn't among its routes.", "On our structures, mostly of non-metals, VASP's single points repeated 133 of r²SCAN+rVV10's barriers to 0.008 eV on average (1% of their mean size), and 159 reaction energies to 0.012 eV (1%). A finer k-mesh moved such values by under 0.01 eV on average (under 1%), and by 0.17 eV at most.", "Energies are electronic ones, extrapolated to no smearing, with no zero-point, thermal or entropy terms and no spin–orbit coupling. They hold for this slab and coverage, and the slab's size wasn't varied for this case."], "reacting_bonds": {"site_and_mechanism": "at an OH bonded to one Ta and one Ti, with the proton of a neighbour, an OH bonded to one Ta", "bonds_to_form": ["H98–N122"], "bonds_to_break": ["O97–H98"], "pairs_that_the_search_drew_together": ["H101–O97"], "bonds_free_to_break_or_stay": ["Ti102–N122", "O100–H101"]}, "outcome": "No saddle was found, and the barrier is unknown. It's probably small, as the path reached the product from a minimum with no clear hump.", "values": [{"quantity": "barrier", "definition": "No saddle was found, in r²SCAN+rVV10. The other methods didn't test that.", "eV": null}, {"quantity": "reaction energy", "definition": "The energy of the products apart less that of the surface before the step. It's negative where the step releases energy. The surface after was relaxed from this path's end, and may not be in its lowest form.", "eV": {"r²SCAN+rVV10": -0.18, "HSE06-D3(BJ)": -0.4, "rev-vdW-DF2": -0.32, "RPBE": -1.54, "ωB97M-V": -0.26}, "agreement": "The slab's 4 methods with dispersion agree on the sign, and span 0.22 eV, or 122% of r²SCAN+rVV10's value. RPBE, without dispersion, has the same sign as r²SCAN+rVV10.", "zero_point_term_to_add_eV": {"r²SCAN+rVV10": 0.02}}, {"quantity": "reaction energy before anything leaves", "definition": "The energy of the path's end less that of the surface before the step.", "eV": {"r²SCAN+rVV10": -0.43, "HSE06-D3(BJ)": -0.64, "rev-vdW-DF2": -0.63, "RPBE": -1.6, "ωB97M-V": -0.5}, "agreement": "The slab's 4 methods with dispersion agree on the sign, and span 0.21 eV, or 49% of r²SCAN+rVV10's value. RPBE, without dispersion, has the same sign as r²SCAN+rVV10.", "zero_point_term_to_add_eV": {"r²SCAN+rVV10": 0.07}}, {"quantity": "desorption energy of what leaves", "definition": "The energy of the products apart less that of the path's end. It includes the surface's relaxation afterwards, and no barrier to it was searched for.", "eV": {"r²SCAN+rVV10": 0.24, "HSE06-D3(BJ)": 0.24, "rev-vdW-DF2": 0.31, "RPBE": 0.05, "ωB97M-V": 0.24}, "agreement": "The slab's 4 methods with dispersion agree on the sign, and span 0.07 eV, or 29% of r²SCAN+rVV10's value. RPBE, without dispersion, has the same sign as r²SCAN+rVV10.", "zero_point_term_to_add_eV": {"r²SCAN+rVV10": -0.05}}], "notes": ["A separate search over sites and conformers found no product of this equation alone that lies more than 0.05 eV below this path's."], "states": {"about": "All of these are r²SCAN+rVV10's, unless a key names another method. An atom's number is its place in the cell, and a bonded neighbour is any atom within about 1.3 times the sum of the covalent radii, which at a saddle can be a mere contact. Energies count from the surface before the step, with any arriving gas far away. Stiff vibrations are the harmonic ones above 1300 cm⁻¹, of the atoms around the reacting bonds alone. A slab's gap and edges are those of the whole thin slab at its k-points, surface states and underside included, so they aren't the material's own. Where a molecule has no bound empty level, its LUMO is a state of its box. The dipole is the whole cell's, and is positive where its positive end is on top.", "in_order": [{"state": "the surface before the step", "is": "a minimum", "energy_eV": 0.0, "lengths_Å": {"H98–N122": 4.88, "O97–H98": 0.96, "H101–O97": 2.37, "Ti102–N122": 1.93, "O100–H101": 0.97}, "bonded_neighbours_Å": {"O97": "H98 0.96, Ta76 1.97", "H98": "O97 0.96", "O100": "H101 0.97, Ta83 2.06, Ti102 2.11", "H101": "O100 0.97", "Ti102": "N122 1.93, N113 1.94, N104 1.98, O84 2.08, O100 2.11", "N122": "C123 1.45, C121 1.45, Ti102 1.93"}, "bader_charges_e": {"O97": -1.21, "H98": 0.58, "O100": -1.25, "H101": 0.62, "Ti102": 2.17, "N122": -1.17}, "gap_eV": {"r²SCAN+rVV10": 2.18, "HSE06-D3(BJ)": 3.07}, "band_edges_from_the_vacuum_eV": {"r²SCAN+rVV10": {"highest_filled": -4.84, "lowest_empty": -2.66}, "HSE06-D3(BJ)": {"highest_filled": -5.43, "lowest_empty": -2.36}}, "dipole_e_Å": 0.53}, {"state": "the path's start", "is": "no minimum, but the point from which DFT's free relaxation began, as the potential's search placed it", "energy_eV": -0.1, "lengths_Å": {"H98–N122": 1.59, "O97–H98": 1.04, "H101–O97": 0.96, "Ti102–N122": 1.98, "O100–H101": 4.52}, "other_bonds_since_the_reactants": "O84–Ti102 parted"}, {"state": "the path's end", "is": "a minimum", "energy_eV": -0.43, "lengths_Å": {"H98–N122": 1.06, "O97–H98": 1.65, "H101–O97": 0.96, "Ti102–N122": 2.12, "O100–H101": 4.47}, "bonded_neighbours_Å": {"O97": "H101 0.96, Ta76 2.04", "H98": "N122 1.06", "O100": "Ti102 1.74, Ta83 2.00", "H101": "O97 0.96", "Ti102": "O100 1.74, N104 1.88, N113 1.89, N122 2.12", "N122": "H98 1.06, C121 1.47, C123 1.47, Ti102 2.12"}, "bader_charges_e": {"O97": -1.23, "H98": 0.5, "O100": -1.15, "H101": 0.57, "Ti102": 2.1, "N122": -1.19}, "gap_eV": {"r²SCAN+rVV10": 3.38, "HSE06-D3(BJ)": 4.36}, "dipole_e_Å": 1.08, "other_bonds_since_the_reactants": "O84–Ti102 parted"}, {"state": "the surface after the step", "is": "a minimum", "lengths_Å": {"H101–O97": 0.96, "O100–H101": 4.4}, "stiff_vibrations_per_cm": [3828], "bonded_neighbours_Å": {"O97": "H101 0.96, Ti102 2.00, Ta76 2.13", "O100": "Ti102 1.84, Ta83 1.91", "H101": "O97 0.96", "Ti102": "O100 1.84, O97 2.00, O80 2.30, N104 1.88, N113 1.89"}, "bader_charges_e": {"O97": -1.25, "O100": -1.15, "H101": 0.6, "Ti102": 2.16}, "gap_eV": {"r²SCAN+rVV10": 2.31, "HSE06-D3(BJ)": 3.23}, "band_edges_from_the_vacuum_eV": {"r²SCAN+rVV10": {"highest_filled": -5.2, "lowest_empty": -2.89}, "HSE06-D3(BJ)": {"highest_filled": -5.81, "lowest_empty": -2.59}}, "dipole_e_Å": 0.35, "other_bonds_since_the_reactants": "O80–Ti102 and O97–Ti102 formed, and O84–Ti102 parted"}, {"state": "the leaving gas", "is": "a molecule of C₂H₇N", "lengths_Å": {"H98–N122": 1.01}, "bonded_neighbours_Å": {"H98": "N122 1.01", "N122": "H98 1.01, C121 1.45, C123 1.45"}, "bader_charges_e": {"H98": 0.34, "N122": -1.03}, "homo_lumo_gap_eV": {"r²SCAN+rVV10": 5.16, "HSE06-D3(BJ)": 5.61}}]}, "structures": {"about": "Positions in Å of the reacting groups and the atoms that hold them, with the vacuum along +z. The slab is periodic in its plane, so two bonded atoms may be printed a cell apart. The minima and saddles are r²SCAN+rVV10's.", "the path's start": "Ta76 1.73 5.86 13.94; Ta83 4.08 8.57 15.24; O97 2.18 4.81 15.82; H98 2.61 5.08 16.73; O100 3.41 8.04 16.95; H101 1.69 3.99 15.92; Ti102 3.11 7.17 18.51; N104 4.39 7.64 19.80; N113 1.36 7.37 19.19; C121 2.54 4.21 18.90; N122 3.27 5.23 18.16; C123 4.65 4.78 17.91; H124 1.51 4.52 19.06; H125 2.53 3.26 18.35; H126 2.99 4.00 19.88; H127 5.21 5.57 17.40; H128 5.17 4.54 18.85; H129 4.66 3.90 17.27", "the path's end": "Ta76 1.76 5.84 14.05; Ta83 4.12 8.59 15.18; O97 2.18 4.92 15.82; H98 3.13 5.11 17.15; O100 3.46 8.05 16.98; H101 1.70 4.09 15.89; Ti102 3.20 7.25 18.51; N104 4.52 7.73 19.76; N113 1.41 7.32 19.13; C121 2.84 4.22 18.94; N122 3.55 5.20 18.11; C123 4.99 4.90 18.03; H124 1.77 4.40 18.89; H125 3.06 3.20 18.59; H126 3.17 4.30 19.98; H127 5.49 5.66 17.42; H128 5.43 4.90 19.03; H129 5.15 3.92 17.57"}, "run_times": ["search for the lowest product with the learned potential PET-MAD and D3(BJ), 2 runs (129 to 139 atoms): 635 to 960 s each on 16 vCPUs (AMD EPYC, Intel Xeon).", "first guesses at the step's saddles with the learned potential PET-MAD and D3(BJ), 2 runs (129 to 139 atoms): 710 to 1,018 s each on 16 vCPUs (AMD EPYC, Intel Xeon).", "relaxations with a learned potential, and not DFT, 2 runs (119 to 129 atoms): 20 to 67 s each on one shared H100.", "checks of the proposed structures with the learned potential PET-MAD and D3(BJ), 3 runs (129 to 139 atoms): 74 to 330 s each on 8 vCPUs (AMD EPYC).", "r²SCAN+rVV10 relaxation in our DFT code, with the learned potential PET-MAD choosing the steps, 11 runs (102 to 129 atoms): 64 to 346 s each on 16 vCPUs (AMD EPYC, Intel Xeon).", "r²SCAN+rVV10 single point in our DFT code, with a search for lower electronic states, 14 runs (102 to 129 atoms): 101 to 849 s each on 16 vCPUs (AMD EPYC, Intel Xeon, Intel Xeon 6975P-C).", "r²SCAN+rVV10 relaxation of a molecule in our DFT code, with the learned potential PET-MAD choosing the steps (37 atoms): 52 s on 16 vCPUs (AMD EPYC).", "r²SCAN+rVV10 single point of a molecule in our DFT code, with a search for lower electronic states (37 atoms): 44 s on 16 vCPUs (AMD EPYC).", "search for the step's paths with the learned potential PET-MAD and D3(BJ) (129 atoms): 5,992 s on 16 vCPUs (AMD EPYC).", "searches for saddles and their ends with a learned potential, and not DFT, 3 runs (129 atoms): 34 to 312 s each on one shared H100.", "turning groups about their bonds, with no energies: 3 s on 4 vCPUs (Intel Xeon).", "r²SCAN+rVV10 search for saddles and their ends in our DFT code, with the learned potential PET-MAD choosing the steps (129 atoms): 2,487 s on 16 vCPUs (Intel Xeon).", "r²SCAN+rVV10 relaxation of a molecule in our DFT code, with the learned potential PET-MAD choosing the steps, 2 runs (10 atoms): 26 to 29 s each on 8 vCPUs (AMD EPYC).", "r²SCAN+rVV10 single point of a molecule in our DFT code, with a search for lower electronic states, 2 runs (10 atoms): 22 to 26 s each on 8 vCPUs (AMD EPYC).", "rev-vdW-DF2 single point of a molecule in our DFT code, with a search for lower electronic states (10 atoms): 53 s on 8 vCPUs (Intel Xeon).", "RPBE single point of a molecule in our DFT code, with a search for lower electronic states (10 atoms): 36 s on 8 vCPUs (Intel Xeon).", "HSE06-D3(BJ) single point of a molecule in our DFT code, with a search for lower electronic states (10 atoms): 22 s on 8 vCPUs (AMD EPYC).", "ωB97M-V single point of a molecule in our DFT code, with a search for lower electronic states (10 atoms): 197 s on 8 vCPUs (Intel Xeon).", "rev-vdW-DF2 single point in our DFT code, with a search for lower electronic states (129 atoms): 184 s on 16 vCPUs (Intel Xeon).", "RPBE single point in our DFT code, with a search for lower electronic states (129 atoms): 173 s on 16 vCPUs (Intel Xeon).", "HSE06-D3(BJ) single point in our DFT code, with a search for lower electronic states (129 atoms): 24 s on one H100.", "ωB97M-V single point in our DFT code, with a search for lower electronic states (129 atoms): 58 s on one H100.", "rev-vdW-DF2 single points on 2 structures in our DFT code, with a search for lower electronic states (129 atoms): 152 s on 16 vCPUs (AMD EPYC).", "RPBE single points on 2 structures in our DFT code, with a search for lower electronic states (129 atoms): 110 s on 16 vCPUs (AMD EPYC).", "HSE06-D3(BJ) single points on 2 structures in our DFT code, with a search for lower electronic states (129 atoms): 44 s on one H100.", "ωB97M-V single points on 2 structures in our DFT code, with a search for lower electronic states (129 atoms): 102 s on one H100.", "r²SCAN+rVV10 force constants by finite differences in our DFT code, 3 runs (119 to 129 atoms): 524 to 1,307 s each on 16 vCPUs (AMD EPYC).", "r²SCAN+rVV10 force constants by finite differences in our DFT code (10 atoms): 569 s on 8 vCPUs (Intel Xeon)."]}